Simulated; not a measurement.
{"formula": "Ca4(CN2)N2", "space_group": "Pnma", "property": "refractive index and optical absorption", "method": {"name": "r²SCAN by independent particles, moved to HSE06's gap, without excitons, local fields, phonons or spin–orbit coupling", "program": "dft", "known_error": "In our tests on 54 crystals with direct gaps over 1.2 eV, it missed the refractive index measured below the gap by 3% on average, while Abbe numbers were about a quarter too high, and absorption near the edge was often only half the measured."}, "notes": ["Local fields, which are strong in a molecule or a molecular ion, would lower the index most along its bonds, and can halve the birefringence.", "The onsets share the error of HSE06's gap. In our tests on 150 semiconductors to which it gave 1 to 4 eV, HSE06 missed the measured gap by 0.3 eV on average, and was up to about 1 eV too narrow in ionic ones.", "The remaining notes are on the crystal's structure and ground state.", "The gap in r²SCAN is typically 20 to 30% too narrow, by our tests."], "structure": {"cell": {"a": 11.414, "b": 3.555, "c": 13.841}, "sites": [["Ca", "4c", 0.1133, 0.25, 0.1718], ["Ca", "4c", 0.1403, 0.25, 0.7605], ["Ca", "4c", 0.3764, 0.25, 0.8845], ["Ca", "4c", 0.3797, 0.25, 0.46], ["C", "4c", 0.3603, 0.25, 0.0873], ["N", "4c", 0.2332, 0.25, 0.3154], ["N", "4c", 0.2672, 0.25, 0.0423], ["N", "4c", 0.4543, 0.25, 0.1318], ["N", "4c", 0.5003, 0.25, 0.6167]], "relaxed_in": "r²SCAN", "starting_structure": "a calculated one from the Materials Project"}, "values": {"refractive_index_at_long_wavelengths": 2.13, "electronic_permittivity": 4.56, "refractive_index_at_589_nm": 2.25, "refractive_index_at_589_nm_by_polarisation": {"along a": 2.32, "along b": 2.16, "along c": 2.27}, "birefringence_at_long_wavelengths": 0.154, "birefringence_at_589_nm": 0.158, "abbe_number": 12, "onset_of_direct_absorption_at_1_per_μm_eV": 3.1, "onset_above_band_gap_eV": 0.31, "onset_of_direct_absorption_at_10_per_μm_eV": 3.65, "direct_absorption_at_589_nm_per_μm": 0, "efficiency_of_an_ideal_solar_cell_0.5_μm_thick_by_direct_absorption_percent": 3.5}, "ground_state": {"method": "r²SCAN", "program": "dft", "energy_above_hull_meV_per_atom": 0, "magnetic_order": "none"}, "notes_on_the_results": {"notes": ["Every transition is moved up by 0.63 eV, which makes the least direct gap 2.79 eV, as in HSE06. That is also its band gap.", "The transition across r²SCAN's least direct gap, at Γ, is weak: its Kane energy 2|p|²/m is 0.03 eV, as a mean over polarisations (0.00 along a, 0.08 along b and 0.00 along c). That is summed over the 3 transitions within about 0.03 eV of the lowest. The first transition at that point whose mean Kane energy is 1 eV or more lies 0.31 eV higher.", "Direct absorption that is under 1 per μm, but can still matter in a thick piece, begins at the least direct gap of 2.79 eV.", "Some polarisation reaches 1 per μm at 3.06 eV, and at 3.21 eV all of them do, a spread of 0.14 eV. By axis, it is first reached at 3.09 eV along a, 3.06 eV along b and 3.21 eV along c.", "Up to 10 eV, the mean ε₂, smoothed, has peaks of 4.6 at 4.6 eV, 5.2 at 6.5 eV and 4.7 at 9.0 eV.", "Sunlight (AM1.5G) offers 3.2 mA/cm² above the band gap of 2.79 eV, of which a film 500 nm thick on a mirror, with no reflection at its front, absorbs 1.5. With only the radiative loss of a perfect absorber with that gap, a film's efficiency would be 3.5%."]}, "run_times": {"this_property": ["HSE06 single point with band energies (36 atoms, 24 k-points, bands at 1 k-point): 42 s on 32 vCPUs (AMD EPYC).", "r²SCAN single point with independent-particle optics (36 atoms, 32 k-points, 196 empty bands): 7.3 min on 16 vCPUs (AMD EPYC).", "r²SCAN single point with independent-particle optics (36 atoms, 32 k-points, 1 k-point for the optics, 133 empty bands): 60 s on 4 vCPUs (AMD EPYC).", "Together these used 2.4 vCPU-hours."]}}